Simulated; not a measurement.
{"formula": "BaCoSbO5", "space_group": "C2/c", "property": "Bader charges", "method": {"name": "r²SCAN+U (U = 2.3 eV on Co), with Bader's analysis of the density", "program": "our DFT code", "known_error": "In our tests on over 100 crystals, our DFT code's and VASP's mean charges of an element differed by 0.01 e in the median, and by about 0.3 e at most, in perchlorates, where our DFT code's match a calculation with all the electrons."}, "notes": ["Sites are numbered by element in the order of the structure's list, and are given only where an element's atoms differ by 0.05 e or more.", "A Bader charge is not an oxidation state: in a salt it's usually smaller, and in an alloy it also counts how the atoms share the space.", "Our own script averages the atoms' charges, and gives any maximum of the density on a bond between two like atoms of a non-metal or metalloid to those atoms.", "The values leave out spin–orbit coupling.", "The remaining notes are on the crystal's structure and ground state.", "In our tests on oxides, the gap in r²SCAN with a U missed measured ones by 0.5 eV on average, and was about as often too wide as too narrow.", "r²SCAN+U can choose the wrong magnetic order, or give one to a crystal that really has none."], "values": {"mean_charges_e": {"Ba": 1.63, "Co": 1.65, "Sb": 3.08, "O": -1.27}, "charges_of_unlike_sites_e": {"O1": -1.31, "O2": -1.27, "O3": -1.25}, "mean_basin_volumes_Å3": {"Ba": 22.8, "Co": 10.2, "Sb": 9.0, "O": 14.4}}, "structure": {"cell": {"a": 6.879, "b": 9.625, "c": 7.419, "beta": 111.55}, "sites": [["Ba", "4e", 0, 0.3358, 0.25], ["Co", "4e", 0, 0.6866, 0.25], ["Sb", "4a", 0, 0, 0], ["O", "4e", 0, 0.0643, 0.25], ["O", "8f", 0.088, 0.1909, 0.5964], ["O", "8f", 0.1975, 0.4331, 0.9192]], "relaxed_in": "r²SCAN+U (U = 2.3 eV on Co)", "starting_structure": "a calculated one from the Alexandria database"}, "ground_state": {"method": "r²SCAN+U", "program": "our DFT code", "energy_above_hull_meV_per_atom": 75, "magnetic_order": "antiferromagnetic"}, "run_times": {"this_property": ["Our DFT code, r²SCAN+U single point with Bader charges (32 atoms, 90 k-points, spin-polarised): 59 s on 16 vCPUs (AMD EPYC)."]}}